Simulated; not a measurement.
{"formula": "MgHg3Te4", "space_group": "Pmn2_1", "property": "large polarons", "method": {"name": "r²SCAN+rVV10, by Fröhlich's model and Feynman's solution of it, from the band masses, the Born charges and the vibrations at Γ, with the response to a field in r²SCAN", "program": "dft", "known_error": "In our tests on six simple semiconductors and halides, the electrons' coupling lay within 20% of the value that follows from measurements in five (listed by Devreese, arXiv:cond-mat/0004497) and was half of it in CuCl (whose measured phonon we took from memory), and holes, edges of d or f bands and compounds of Pb, Bi or Po weren't tested."}, "notes": ["Spin–orbit coupling is left out. Where an edge is made of the levels of Hg or Te, other than s levels, it can change that carrier's mass severalfold, and the other values change with the mass.", "Masses are in electron masses, at the polar phonons' energy from each band edge, and α is the Fröhlich coupling. The model leaves out short-range forces, which can trap a carrier whatever its α.", "The remaining notes are on the crystal's structure and ground state.", "The ground state's band edges weren't searched for again with spin–orbit coupling, so its gap with that may be too wide. The ground state's two gaps alone don't show whether spin–orbit coupling has inverted the bands.", "With spin–orbit coupling a gap in r²SCAN+rVV10 is usually too narrow, unless the bands are inverted, so it needn't be nearer the real one than the gap without."], "caution": "Some of these results are doubtful; see the notes after them.", "values": {"electron_frohlich_coupling": null, "electron_polaron_binding_meV": null, "electron_polaron_mass_m_e": null, "hole_frohlich_coupling": null, "hole_polaron_binding_meV": null, "hole_polaron_mass_m_e": null, "mean_longitudinal_polar_phonon_meV": null}, "structure": {"cell": {"a": 9.175, "b": 7.948, "c": 7.549}, "sites": [["Mg", "2a", 0, 0.1667, 0], ["Hg", "2a", 0, 0.834, 0.5015], ["Hg", "4b", 0.2501, 0.6662, 0.0017], ["Te", "2a", 0, 0.1676, 0.3693], ["Te", "2a", 0, 0.8371, 0.8761], ["Te", "4b", 0.2475, 0.3315, 0.8764]], "relaxed_in": "r²SCAN+rVV10", "starting_structure": "a calculated one from the Alexandria database"}, "ground_state": {"method": "r²SCAN+rVV10", "program": "dft", "energy_above_hull_meV_per_atom": 18, "magnetic_order": "none"}, "notes_on_the_results": {"notes": ["A polar vibration is so soft that the coupling depends on small errors in the forces. The lowest polar one lies at 16 cm⁻¹, and its kinetic energy is 74% Hg and 25% Te. Adding (2.5 meV)² to the square of each vibration's energy changes the coupling by more than our limit of 8%.", "ε∞ is 9.78 and ε₀ is 15.9, and 1/ε∞ − 1/ε₀, as a mean over directions, is 0.0395. The longitudinal polar modes that screen most lie between 5 and 32 meV. One mean stands for them only roughly. Of all this, only ε∞ counts as a value.", "Electrons, at Γ: the conductivity mass is 0.047, and α uses ⟨√m⟩² = 0.047. Summed over the polar modes, α is 0.29, and with a mean phonon of 13 meV the length √(ħ/2mω) is 78.1 Å. The polaron is bound by 3.9 meV, and its mass is 0.049. None of these numbers for the electrons counts as a value, since they rest on that soft vibration.", "Holes, at Γ: the conductivity mass is 0.41, and α uses ⟨√m⟩² = 0.43, over 2 bands. Summed over the polar modes, α is 0.87, and with a mean phonon of 13 meV the length √(ħ/2mω) is 25.6 Å. The polaron is bound by 11.9 meV, and its mass is 0.52. With the band's anisotropy, the coupling is taken to add to the polaron's mass as α = 1.31 would in a round band. By direction and band, the masses run from about 0.049 to 1.3 or more, so one mass stands for them only roughly. None of these numbers for the holes counts as a value, since they rest on that soft vibration.", "The lowest vibration at Γ, at 16 cm⁻¹, is too near zero to tell whether the crystal would distort.", "With so narrow a calculated gap, ε∞ and a light band's mass can be far off, and the polarons' values with them.", "The remaining notes are on the crystal's structure and ground state.", "In r²SCAN+rVV10, a gap as narrow as this crystal's is often half the real one, or less."]}, "run_times": {"this_property": ["r²SCAN+rVV10 finite-difference Γ-point phonons with their ground state (16 atoms, 72 k-points): 14 min on 16 vCPUs (Intel Xeon).", "r²SCAN DFPT permittivity and Born charges with their ground state (16 atoms, 72 k-points, further k-points of its own for the field's response): 2.7 min on 16 vCPUs (AMD EPYC).", "r²SCAN+rVV10 single point with band energies (16 atoms, 54 k-points, bands at 56 k-points): 35 s on 16 vCPUs (Intel Xeon).", "Together these used 4.6 vCPU-hours."]}}